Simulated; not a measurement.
{"series": "Ru in the voids of amorphous equal alloys of Zr", "what_changes": "the other metal", "about": "These values are gathered from the members' own records, and the series may have further members that aren't given here. A pair of members is compared in the methods that have both. The methods disagree on it if two put it in opposite orders, each by more than any stated margin, and it's otherwise too close to tell if one is within that margin. Signs are counted likewise. A percentage is null where the mean size is within the margin. Agreement between methods doesn't show that they're right.", "quantities": [{"quantity": "the mean solution energy of an extra atom that was put into a void, against its element, in eV", "methods_and_checks": ["Plane-wave PAW DFT, on paths that a learned potential proposed, in cells of 100 to 120 atoms that learned potentials quenched. The other methods are single points on them, and PBEsol's and RPBE's are scaled to their own volumes. This missed its check. In 16 scored cases in glasses of metals alone, the main method's mean barrier was on average 48% from the measured activation energy of diffusion (Hahn et al., 1987; Dörner and Mehrer, 1991; Sharma et al., 1994; Faupel et al., 2003; Rigoni et al., 2024), and too low in all, where our mark was 20%. So these single hops' barriers and rates shouldn't be taken for those of long-range diffusion. Changes between guests in one glass were off by a mean of 0.18 eV, or 65% of their measured size, and 8 of the 8 over 0.3 eV had the right sign. Ag's mean barrier in CuZr was 32% over a doubtful measurement that we had set aside beforehand. No solution energy was checked. Sites differ, so in nitrides and carbides a case's mean solution energy has a standard error of about 0.24 eV (34% of its typical size), and its mean barrier one of 0.23 eV (18%). In other hosts those are 0.16 eV (26%) and 0.18 eV (16%)."], "members": [{"member": "amorphous Co₅₀Zr₅₀"}, {"member": "amorphous Ni₅₀Zr₅₀", "note": "In 2 of 6 places it took a host atom's site. Its record has doubts on 1 of 6 places.", "r²SCAN": -0.38, "PBEsol": -0.27, "RPBE": -0.34}, {"member": "amorphous Cu₅₀Zr₅₀", "note": "In 1 of 6 places it took a host atom's site. Its record has doubts on 1 of 6 places.", "r²SCAN": -0.7, "PBEsol": -0.5, "RPBE": -0.62}, {"member": "amorphous Ru₅₀Zr₅₀", "note": "In 1 of 6 places it took a host atom's site.", "r²SCAN": -0.11, "PBEsol": -0.17, "RPBE": -0.14}]}, {"quantity": "the mean barrier of the lowest single hop that was found from where it came to rest, in eV", "methods_and_checks": ["Plane-wave PAW DFT, on paths that a learned potential proposed, in cells of 100 to 120 atoms that learned potentials quenched. The other methods are single points on them, and PBEsol's and RPBE's are scaled to their own volumes. This missed its check. In 16 scored cases in glasses of metals alone, the main method's mean barrier was on average 48% from the measured activation energy of diffusion (Hahn et al., 1987; Dörner and Mehrer, 1991; Sharma et al., 1994; Faupel et al., 2003; Rigoni et al., 2024), and too low in all, where our mark was 20%. So these single hops' barriers and rates shouldn't be taken for those of long-range diffusion. Changes between guests in one glass were off by a mean of 0.18 eV, or 65% of their measured size, and 8 of the 8 over 0.3 eV had the right sign. Ag's mean barrier in CuZr was 32% over a doubtful measurement that we had set aside beforehand. No solution energy was checked. Sites differ, so in nitrides and carbides a case's mean solution energy has a standard error of about 0.24 eV (34% of its typical size), and its mean barrier one of 0.23 eV (18%). In other hosts those are 0.16 eV (26%) and 0.18 eV (16%)."], "members": [{"member": "amorphous Co₅₀Zr₅₀"}, {"member": "amorphous Ni₅₀Zr₅₀", "note": "In 2 of 6 places it took a host atom's site. Its record has doubts on 1 of 6 places.", "r²SCAN": 0.77, "PBEsol": 0.76, "RPBE": 0.67}, {"member": "amorphous Cu₅₀Zr₅₀", "note": "In 1 of 6 places it took a host atom's site. Its record has doubts on 1 of 6 places.", "r²SCAN": 0.75, "PBEsol": 0.66, "RPBE": 0.62}, {"member": "amorphous Ru₅₀Zr₅₀", "note": "In 1 of 6 places it took a host atom's site.", "r²SCAN": 0.99, "PBEsol": 1.02, "RPBE": 0.95}]}, {"quantity": "the mean energy at that hop's top, against the guest's element, in eV", "methods_and_checks": ["Plane-wave PAW DFT, on paths that a learned potential proposed, in cells of 100 to 120 atoms that learned potentials quenched. The other methods are single points on them, and PBEsol's and RPBE's are scaled to their own volumes. This missed its check. In 16 scored cases in glasses of metals alone, the main method's mean barrier was on average 48% from the measured activation energy of diffusion (Hahn et al., 1987; Dörner and Mehrer, 1991; Sharma et al., 1994; Faupel et al., 2003; Rigoni et al., 2024), and too low in all, where our mark was 20%. So these single hops' barriers and rates shouldn't be taken for those of long-range diffusion. Changes between guests in one glass were off by a mean of 0.18 eV, or 65% of their measured size, and 8 of the 8 over 0.3 eV had the right sign. Ag's mean barrier in CuZr was 32% over a doubtful measurement that we had set aside beforehand. No solution energy was checked. Sites differ, so in nitrides and carbides a case's mean solution energy has a standard error of about 0.24 eV (34% of its typical size), and its mean barrier one of 0.23 eV (18%). In other hosts those are 0.16 eV (26%) and 0.18 eV (16%)."], "members": [{"member": "amorphous Co₅₀Zr₅₀"}, {"member": "amorphous Ni₅₀Zr₅₀", "note": "In 2 of 6 places it took a host atom's site. Its record has doubts on 1 of 6 places.", "r²SCAN": 0.38, "PBEsol": 0.49, "RPBE": 0.33}, {"member": "amorphous Cu₅₀Zr₅₀", "note": "In 1 of 6 places it took a host atom's site. Its record has doubts on 1 of 6 places.", "r²SCAN": 0.05, "PBEsol": 0.16, "RPBE": 0.0}, {"member": "amorphous Ru₅₀Zr₅₀", "note": "In 1 of 6 places it took a host atom's site.", "r²SCAN": 0.88, "PBEsol": 0.85, "RPBE": 0.8}]}]}